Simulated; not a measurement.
{"formula": "CrB", "space_group": "Cmcm", "property": "relaxed structure and ground state", "method": {"name": "LDA", "program": "dft", "in_general": "The crystal is relaxed with density functional theory in a plane-wave PAW code, using LDA, the local density approximation, with spin. DFT starts from a learned potential's guess (PET-MAD or PET-OMat) where that lies near the starting structure, and from the starting structure too where the guess goes far. A few collinear magnetic orders are tried wherever a moment survives, and the relaxation keeps the starting symmetry unless such an order lowers it. All this is at 0 K, for perfectly ordered crystals, without zero-point energy, spin–orbit coupling, a Hubbard U or long-range dispersion forces.", "caveats": ["Its PAW files were made for PBE, and in tests two programs' LDA formation energies typically differed by 0.01 eV per atom, and by 0.02 in oxides."]}, "structure": {"cell": {"a": 2.869, "b": 7.717, "c": 2.871}, "sites": [["Cr", "4c", 0, 0.1457, 0.25], ["B", "4c", 0, 0.4351, 0.25]], "relaxed_in": "LDA", "starting_structure": "a measured one from the Crystallography Open Database", "before_relaxation": {"space_group": "Cmcm", "cell": {"a": 2.969, "b": 7.858, "c": 2.932}, "sites": [["Cr", "4c", 0, 0.1445, 0.25], ["B", "4c", 0, 0.435, 0.25]]}}, "values": {"volume_Å3_per_atom": 7.94, "density_g_per_cm3": 6.56, "formation_energy_eV_per_atom": -0.577, "band_gap_eV": 0.0, "magnetic_order": "none"}, "measured": ["Measured at an unlisted temperature: a = 2.969 Å, b = 7.858 Å and c = 2.932 Å (Wyckoff, Crystal Structures, volume 1, 1963; COD 9008948). The relaxed volume is 7.1% smaller. In the measured cell, the relaxed fractional coordinates put every atom within 0.01 Å of its measured place."], "notes_on_the_results": {"notes": ["Relaxed CrB: space group Cmcm, 4 atoms in the primitive cell, 7.94 Å³ per atom, 6.56 g/cm³", "Neighbours: Cr has 7 B (4 at 2.12, 2 at 2.17 and 1 at 2.23 Å) and 10 Cr (4 at 2.59, 2 at 2.67 and 4 at 2.87 Å). B has 2 B at 1.75 Å (110° apart) and 7 Cr (4 at 2.12, 2 at 2.17 and 1 at 2.23 Å).", "Formation energy: −0.577 eV per atom, from bcc Cr (space group Im-3m) and α-rhombohedral B (space group R-3m).", "Magnetism: no moments. No lower state came from starting with parallel or opposed spins.", "Band gap (LDA): none, so it is a metal. The density of states at the Fermi level, averaged over about 0.1 eV, is 0.66 per eV per atom."]}, "run_times": {"this_calculation": ["LDA single point, 20 runs: from 4 s (4 atoms, 270 k-points, spin-polarised) to 9 s (8 atoms, 486 k-points, spin-polarised, light settings) on 4 vCPUs (AMD EPYC), summing to 1.8 min.", "LDA single point (8 atoms, 486 k-points, spin-polarised, light settings): 5 s on 16 vCPUs (AMD EPYC).", "LDA relaxation (4 atoms, 1,200 k-points, 7 steps): 9 s on 4 vCPUs (AMD EPYC).", "LDA relaxation (4 atoms, 6,912 k-points, 7 steps): 9 s on 16 vCPUs (AMD EPYC).", "LDA single point with band energies (4 atoms, 1,350 k-points, bands at 1,002 k-points): 7 s on 4 vCPUs (AMD EPYC).", "Together these used 12 vCPU-minutes."]}}